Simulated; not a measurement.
{"formula": "Ba2YGaTe5", "space_group": "Cmc2_1", "property": "infrared spectrum", "method": {"name": "r²SCAN+rVV10, from the harmonic vibrations at Γ and the Born charges, with the response to a field in r²SCAN", "program": "dft", "known_error": "In our tests of r²SCAN on 200 measured infrared and Raman lines of 41 crystals, half of the frequencies were within 1.6% and nine in ten within 7%, soft ones worst, but no intensity was compared with a measurement."}, "notes": ["By symmetry, the optical modes are 9A2, seen in Raman spectra alone; and 17A1 + 8B1 + 17B2, seen in both Raman and infrared spectra.", "Only a few kinds of bond are examined in naming a mode's motion, so it may also stretch others.", "The lines are at their harmonic, transverse frequencies. Stability away from Γ wasn't calculated. Intensities are areas, averaged over directions and for a mole of the formula as it's written. A relative one has the largest as 100, and is null where symmetry forbids the line. Brackets give the direction of the field that is absorbed. Only the main shares of the kinetic energy are given.", "The values leave out spin–orbit coupling.", "The remaining notes are on the crystal's structure and ground state.", "Without spin–orbit coupling, a narrow gap in r²SCAN+rVV10 of a compound of Sb, Te, Hg or Tl can be too wide as well as too narrow.", "With spin–orbit coupling a gap in r²SCAN+rVV10 is usually too narrow, so it needn't be nearer the real one than the gap without."], "values": {"infrared_active_lines": 42, "strongest_line_cm-1": 136, "its_intensity_km_per_mol": 416, "total_intensity_km_per_mol": 1643, "highest_polar_longitudinal_frequency_cm-1": 233, "lines": [{"frequency_cm-1": 22, "symmetry": "A1 (∥ c)", "relative_intensity": 1, "raman_active": true, "kinetic_energy": "Te 63%, Ba 25%"}, {"frequency_cm-1": 33, "symmetry": "A1 (∥ c)", "relative_intensity": 0, "raman_active": true, "kinetic_energy": "Te 56%, Ba 28%"}, {"frequency_cm-1": 34, "symmetry": "B2 (∥ b)", "relative_intensity": 0, "raman_active": true, "kinetic_energy": "Te 45%, Ba 43%"}, {"frequency_cm-1": 41, "symmetry": "A2", "relative_intensity": null, "raman_active": true, "kinetic_energy": "Te 66%, Y 17%"}, {"frequency_cm-1": 42, "symmetry": "B2 (∥ b)", "relative_intensity": 3, "raman_active": true, "kinetic_energy": "Te 70%, Ba 15%"}, {"frequency_cm-1": 47, "symmetry": "A1 (∥ c)", "relative_intensity": 4, "raman_active": true, "kinetic_energy": "Te 61%, Ba 26%"}, {"frequency_cm-1": 48, "symmetry": "A2", "relative_intensity": null, "raman_active": true, "kinetic_energy": "Te 56%, Ba 27%"}, {"frequency_cm-1": 51, "symmetry": "B1 (∥ a)", "relative_intensity": 0, "raman_active": true, "kinetic_energy": "Te 59%, Ga 26%, Ba 15%"}, {"frequency_cm-1": 54, "symmetry": "A2", "relative_intensity": null, "raman_active": true, "kinetic_energy": "Ba 53%, Te 45%"}, {"frequency_cm-1": 56, "symmetry": "B1 (∥ a)", "relative_intensity": 0, "raman_active": true, "kinetic_energy": "Te 68%, Y 21%"}, {"frequency_cm-1": 57, "symmetry": "B2 (∥ b)", "relative_intensity": 5, "raman_active": true, "kinetic_energy": "Te 55%, Ba 32%"}, {"frequency_cm-1": 59, "symmetry": "A1 (∥ c)", "relative_intensity": 2, "raman_active": true, "kinetic_energy": "Te 71%, Ba 19%"}, {"frequency_cm-1": 60, "symmetry": "B2 (∥ b)", "relative_intensity": 0, "raman_active": true, "kinetic_energy": "Te 50%, Ba 40%"}, {"frequency_cm-1": 62, "symmetry": "A2", "relative_intensity": null, "raman_active": true, "kinetic_energy": "Te 60%, Ba 20%"}, {"frequency_cm-1": 67, "symmetry": "B2 (∥ b)", "relative_intensity": 0, "raman_active": true, "kinetic_energy": "Te 63%, Ga 22%"}, {"frequency_cm-1": 67, "symmetry": "A1 (∥ c)", "relative_intensity": 0, "raman_active": true, "kinetic_energy": "Te 41%, Ba 34%, Ga 18%"}, {"frequency_cm-1": 75, "symmetry": "B2 (∥ b)", "relative_intensity": 3, "raman_active": true, "kinetic_energy": "Te 59%, Ba 36%"}, {"frequency_cm-1": 77, "symmetry": "B1 (∥ a)", "relative_intensity": 0, "raman_active": true, "kinetic_energy": "Ba 79%, Te 21%"}, {"frequency_cm-1": 81, "symmetry": "A1 (∥ c)", "relative_intensity": 2, "raman_active": true, "kinetic_energy": "Ba 60%, Te 34%"}, {"frequency_cm-1": 84, "symmetry": "B1 (∥ a)", "relative_intensity": 0, "raman_active": true, "kinetic_energy": "Te 96%"}, {"frequency_cm-1": 86, "symmetry": "B2 (∥ b)", "relative_intensity": 0, "raman_active": true, "kinetic_energy": "Te 55%, Ba 45%"}, {"frequency_cm-1": 89, "symmetry": "A2", "relative_intensity": null, "raman_active": true, "kinetic_energy": "Te 90%"}, {"frequency_cm-1": 89, "symmetry": "A1 (∥ c)", "relative_intensity": 3, "raman_active": true, "kinetic_energy": "Te 64%, Ba 31%"}, {"frequency_cm-1": 92, "symmetry": "A1 (∥ c)", "relative_intensity": 1, "raman_active": true, "kinetic_energy": "Te 73%, Ba 23%"}, {"frequency_cm-1": 93, "symmetry": "B2 (∥ b)", "relative_intensity": 0, "raman_active": true, "kinetic_energy": "Te 67%, Ba 28%"}, {"frequency_cm-1": 97, "symmetry": "B1 (∥ a)", "relative_intensity": 3, "raman_active": true, "kinetic_energy": "Te 76%, Ba 17%"}, {"frequency_cm-1": 100, "symmetry": "B2 (∥ b)", "relative_intensity": 0, "raman_active": true, "kinetic_energy": "Te 63%, Ba 33%"}, {"frequency_cm-1": 101, "symmetry": "A1 (∥ c)", "relative_intensity": 0, "raman_active": true, "kinetic_energy": "Ba 53%, Te 45%"}, {"frequency_cm-1": 101, "symmetry": "A2", "relative_intensity": null, "raman_active": true, "kinetic_energy": "Te 57%, Ba 43%"}, {"frequency_cm-1": 106, "symmetry": "A2", "relative_intensity": null, "raman_active": true, "kinetic_energy": "Te 50%, Ba 45%"}, {"frequency_cm-1": 109, "symmetry": "B1 (∥ a)", "relative_intensity": 22, "raman_active": true, "kinetic_energy": "Ba 49%, Te 48%"}, {"frequency_cm-1": 113, "symmetry": "B2 (∥ b)", "relative_intensity": 34, "raman_active": true, "kinetic_energy": "Te 71%, Ba 27%"}, {"frequency_cm-1": 114, "symmetry": "A1 (∥ c)", "relative_intensity": 1, "raman_active": true, "kinetic_energy": "Te 79%, Ba 20%"}, {"frequency_cm-1": 118, "symmetry": "A1 (∥ c)", "relative_intensity": 42, "raman_active": true, "kinetic_energy": "Te 60%, Ba 39%"}, {"frequency_cm-1": 120, "symmetry": "B2 (∥ b)", "relative_intensity": 2, "raman_active": true, "kinetic_energy": "Te 64%, Ba 34%"}, {"frequency_cm-1": 123, "symmetry": "A1 (∥ c)", "relative_intensity": 0, "raman_active": true, "kinetic_energy": "Te 89%"}, {"frequency_cm-1": 126, "symmetry": "B2 (∥ b)", "relative_intensity": 0, "raman_active": true, "kinetic_energy": "Te 90%"}, {"frequency_cm-1": 128, "symmetry": "A1 (∥ c)", "relative_intensity": 0, "raman_active": true, "kinetic_energy": "Te 97%"}, {"frequency_cm-1": 133, "symmetry": "B2 (∥ b)", "relative_intensity": 3, "raman_active": true, "kinetic_energy": "Te 75%, Ba 24%"}, {"frequency_cm-1": 136, "symmetry": "B1 (∥ a)", "relative_intensity": 100, "raman_active": true, "kinetic_energy": "Y 61%, Te 37%"}, {"frequency_cm-1": 136, "symmetry": "A2", "relative_intensity": null, "raman_active": true, "kinetic_energy": "Y 60%, Te 38%"}, {"frequency_cm-1": 150, "symmetry": "A2", "relative_intensity": null, "raman_active": true, "kinetic_energy": "Ga 62%, Te 38%", "motion": "stretches Ga–Te"}, {"frequency_cm-1": 151, "symmetry": "B1 (∥ a)", "relative_intensity": 37, "raman_active": true, "kinetic_energy": "Ga 64%, Te 35%", "motion": "stretches Ga–Te"}, {"frequency_cm-1": 156, "symmetry": "B2 (∥ b)", "relative_intensity": 13, "raman_active": true, "kinetic_energy": "Y 57%, Te 32%"}, {"frequency_cm-1": 156, "symmetry": "A1 (∥ c)", "relative_intensity": 0, "raman_active": true, "kinetic_energy": "Y 65%, Te 29%"}, {"frequency_cm-1": 158, "symmetry": "B2 (∥ b)", "relative_intensity": 43, "raman_active": true, "kinetic_energy": "Y 41%, Te 30%, Ga 28%"}, {"frequency_cm-1": 159, "symmetry": "A1 (∥ c)", "relative_intensity": 21, "raman_active": true, "kinetic_energy": "Y 56%, Te 27%"}, {"frequency_cm-1": 184, "symmetry": "A1 (∥ c)", "relative_intensity": 10, "raman_active": true, "kinetic_energy": "Ga 47%, Te 27%, Y 25%", "motion": "stretches Ga–Te"}, {"frequency_cm-1": 192, "symmetry": "B2 (∥ b)", "relative_intensity": 10, "raman_active": true, "kinetic_energy": "Y 42%, Ga 30%, Te 26%"}, {"frequency_cm-1": 227, "symmetry": "A1 (∥ c)", "relative_intensity": 23, "raman_active": true, "kinetic_energy": "Ga 75%, Te 24%", "motion": "stretches Ga–Te"}, {"frequency_cm-1": 233, "symmetry": "B2 (∥ b)", "relative_intensity": 2, "raman_active": true, "kinetic_energy": "Ga 74%, Te 25%", "motion": "stretches Ga–Te"}]}, "structure": {"cell": {"a": 4.467, "b": 20.16, "c": 14.149}, "sites": [["Ba", "4a", 0, 0.1215, 0], ["Ba", "4a", 0, 0.1268, 0.3612], ["Y", "4a", 0, 0.204, 0.6625], ["Ga", "4a", 0, 0.4405, 0.2609], ["Te", "4a", 0, 0.0439, 0.653], ["Te", "4a", 0, 0.2969, 0.0175], ["Te", "4a", 0, 0.3126, 0.3168], ["Te", "4a", 0, 0.3518, 0.6795], ["Te", "4a", 0, 0.4984, 0.9207]], "relaxed_in": "r²SCAN+rVV10", "starting_structure": "a measured one from the Crystallography Open Database"}, "ground_state": {"method": "r²SCAN+rVV10", "program": "dft", "energy_above_hull_meV_per_atom": 0, "magnetic_order": "none"}, "notes_on_the_results": {"notes": ["The Born charges, as means over directions and each element's atoms, are 2.76 for Ba, 3.49 for Y, 2.45 for Ga and −2.29 for Te. A line's dipole needn't follow from the mean Born charges, since their principal values run from 2.48 to 4.36 for Y, from 1.89 to 2.96 for Ga and from −3.31 to −1.26 for Te."]}, "run_times": {"this_property": ["r²SCAN+rVV10 finite-difference Γ-point phonons with their ground state (18 atoms, 81 k-points): 27 s on one H100 GPU.", "r²SCAN DFPT permittivity and Born charges with their ground state (18 atoms, 81 k-points, further k-points of its own for the field's response): 3.2 min on 16 vCPUs (AMD EPYC).", "Together these used 51 vCPU-minutes and 27 s of an H100."]}}